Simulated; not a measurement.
{"formula": "Ba2Cu7Al12", "space_group": "P-6", "property": "orbital make-up of the electronic states", "method": {"name": "r²SCAN, with Löwdin's projections of the states", "program": "our DFT code", "known_error": "In our tests on 61 crystals, our DFT code and VASP agreed within 0.05 eV on a centre and 1 point on a share nine times in ten, but another choice of orbitals often changes a share by 10 to 60% of itself, and typically moves a centre by 0.1 eV, or by 0.3 for an early metal's d and 0.7 for a metal's p."}, "notes": ["Our DFT code projects the states on free atoms' orbitals, made orthogonal by Löwdin's method, and our own script averages over energy, so counts and shares are approximate.", "A shell's centre is the mean energy of the middle 80% of its filled states, over all its element's atoms, and its marks are the means around their 10% and 90% points. Its count includes its share of the bonds, so a formally empty shell has one too.", "Energies are from the Fermi level, and states are counted down to −12 eV, or −17 for Ba 5p and Al 3p. A shell may have gaps between its marks, so its centre is a mean and needn't be a level. Weight in a distant band can pull a mark far out, and the centre too.", "Densities of states are of both spins, and are converged to about 5%, except beside narrow peaks and in dips. Those at the Fermi level are averaged over about 0.1 eV, so beside a steep edge they take in its tail.", "The rest of the states lies in shells that aren't named, such as most elements' outer s, or in no orbital, as between the atoms. Most metals' empty p shells aren't projected on, so their neighbours' counts and shares take in part of that weight.", "The empty d shell of Ba is projected on for the shares, and not for the counts.", "The d shell of Ba is wide enough to take in part of the neighbours' states, so its weight at the Fermi level can be too high.", "These states are calculated without spin–orbit coupling, which would split Ba 5p."], "structure": {"cell": {"a": 10.12, "c": 4.062}, "sites": [["Ba", "1a", 0, 0, 0], ["Ba", "1d", "1/3", "2/3", 0.5], ["Cu", "1e", "2/3", "1/3", 0], ["Cu", "3j", 0.0473, 0.441, 0], ["Cu", "3k", 0.2654, 0.2362, 0.5], ["Al", "3j", 0.1062, 0.722, 0], ["Al", "3j", 0.3861, 0.1908, 0], ["Al", "3k", 0.0349, 0.2837, 0.5], ["Al", "3k", 0.5471, 0.4278, 0.5]], "relaxed_in": "r²SCAN", "starting_structure": "a calculated one from the Alexandria database"}, "values": {"filled_shells": {"Ba 5p": {"electrons_per_atom": 5.9, "centre_eV": -13.15, "lower_mark_eV": -13.4, "upper_mark_eV": -10.7}, "Cu 3d": {"electrons_per_atom": 9.7, "centre_eV": -3.83, "lower_mark_eV": -4.6, "upper_mark_eV": -3.0}, "Al 3p": {"electrons_per_atom": 2.4, "centre_eV": -3.49, "lower_mark_eV": -7.9, "upper_mark_eV": -0.6}}, "states_at_the_fermi_level_per_eV_per_atom": 0.33, "mean_states_per_eV_per_atom_in_ranges_from_the_fermi_level": {"−1.5 to 0 eV": 0.38, "−0.3 to 0 eV": 0.35, "0 to 0.3 eV": 0.3, "0 to 1.5 eV": 0.31}, "shares_at_the_fermi_level_percent": {"Al 3p": 55, "Ba 5d": 13, "Cu 3d": 9, "the rest": 23}, "states_at_the_fermi_level_per_eV_per_atom_of_its_element": {"Ba 5d": 0.46, "Cu 3d": 0.083, "Al 3p": 0.31}}, "ground_state": {"method": "r²SCAN", "program": "our DFT code", "energy_above_hull_meV_per_atom": 89, "magnetic_order": "none"}, "notes_on_the_results": {"notes": ["Within 1.5 eV of the Fermi level the density of states, per eV and atom and averaged over about 0.1 eV, is highest (0.45) at −1.30 eV. Within 1.5 eV of the Fermi level it is lowest (0.25) at +1.15 eV."]}, "run_times": {"this_property": ["Our DFT code, r²SCAN single point with density of states, 2 runs (21 atoms, 144 k-points, 1,024-point k-mesh for the density of states): 96 s to 1.7 min each on 16 vCPUs (Intel Xeon).", "Of these, the runs added for the analysis of the shells (methods run: r²SCAN) used 27 vCPU-minutes.", "Of these, the runs added for the analysis of the Fermi level (methods run: r²SCAN) used 26 vCPU-minutes.", "A calculation may also rest on runs that weren't added for it."]}}